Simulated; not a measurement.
{"material": "amorphous SiO₂/largely crystalline HfO₂ with an oxide layer of 75% La and 25% Tl", "family": "dipole layers between amorphous silica and largely crystalline hafnia", "design": {"dopant": "Tl", "codopant": "La", "share": 75}, "added_cations_1e14_per_cm2": {"La": 5.44, "Tl": 1.81}, "method": "Learned potentials made this structure. NEP89 quenched the two films, and PET-MAD relaxed them, and then, with every mass set to 25 u, melted the middle of the stack at 5000 K, held it at 3200 K for 4.5 ps, cooled it to 1400 K in 9 ps and then to 100 K, and relaxed it. r²SCAN at 500 eV (PAW, Γ point, dipole correction) then relaxed it for up to 12 steps, towards 0.12 eV/Å. Atoms tagged 0 stayed where the potentials put them, and those tagged 2 moved as one body. The undoped stacks' and crystalline oxides' values were calculated beforehand in the DFT code, with the same PAW files. A threshold shift is the vacuum step of a blank, which is the same stack with a layer of HfO₂, less this stack's.", "check_against_measurements": "This method missed its check: for six elements, differences between mean shifts were 0.32 V off, where 0.25 was allowed and predicting no change gives 0.44. That supports a large change's direction, and not its size. The other quantities are unchecked. No measured shift was compared for Tl.", "limits": "There is no silicon channel, gate metal or fixed charge, and the layer was put at the interface by hand. The potentials have no explicit long-range electrostatics. PET-MAD's energies favour large dipoles more than r²SCAN's do, so it probably exaggerates differences between layers. The slab's free faces can set its gap. The melt's height is fixed by an assumed volume for each oxide, which the added thickness mostly repeats.", "note": "This is one small glass. Its step scatters from glass to glass by 0.6 to 1.2 V, depending on the layer, so only the mean of many is a prediction. A state's shares are as the DFT code divides it among the atoms, and another division would give other shares.", "zero_of_the_shifts": "The blank only adds HfO₂ to HfO₂, which should shift nothing, yet its vacuum step lies 0.26 ± 0.05 V from that of the stack with no layer, for an unknown cause. So the zero of these shifts is unsure by about that much, and those from the blank were mostly more negative than the measured ones.", "threshold_shift_of_all_cells_V": {"mean": -0.825, "standard_error": 0.069, "cells": 127, "mean_from_the_stack_with_no_layer": -0.556}, "r2SCAN": {"vacuum_step_hafnia_less_silica_eV": 0.095, "slab_gap_eV": 3.636, "highest_filled_state_shares": {"O": 0.94, "Si": 0.0, "Hf": 0.06, "Tl": 0.0, "La": 0.01}, "lowest_empty_state_shares": {"O": 0.35, "Si": 0.02, "Hf": 0.02, "Tl": 0.14, "La": 0.47}, "threshold_shift_V": -1.446, "largest_force_left_eV_per_angstrom": 0.364, "dopants": {"La": {"effective_coordination_number": 5.3, "oxygen_bond_angstrom": 2.413, "share_of_its_oxygens_on_Si": 0.46, "share_of_its_oxygens_on_Hf": 0.68}, "Tl": {"effective_coordination_number": 4.08, "oxygen_bond_angstrom": 2.755, "share_of_its_oxygens_on_Si": 0.4, "share_of_its_oxygens_on_Hf": 0.7}}, "Si_O_Si_bridges": 42, "oxygens_on_one_Si": 12, "O_O_bonds": 0}, "structure_from_the_learned_potentials": {"cell_angstrom": [10.5, 10.5, 29.0], "elements": "O O O O Si O O Si O Si O Si O O O O O Si Si O O Si Si Si O Si O O O Si O O O Si Si O O O Si O Si O O Si O Si O O Si O O O O O Si O O O O O O Si O Si Si O O O Si O O Si O O Hf O O O O O Hf O Hf Hf O O O Hf Hf O Hf Hf O O Hf Hf O O O O O O O O O Hf O O Hf Hf O O O O O O O Hf O O O Hf Hf Hf O Hf Hf O O O Hf O O O Hf O O O Hf O Hf O Hf O O Tl La La O O La La La O Tl O O O O O O La", "tags": "111010101100111010101010011111110101000001110000000000011001110011110001112212122212112122222111111122121221212212112121112111222212211221112122111111111111111111", "positions_angstrom": [[4.828, 0.5, 16.275], [7.545, 8.148, 9.713], [9.812, 2.568, 11.925], [5.884, 2.443, 5.504], [0.819, 2.149, 11.391], [0.564, 1.267, 5.419], [7.612, 0.955, 12.025], [8.22, 1.629, 8.304], [8.979, 6.114, 9.343], [3.112, 4.317, 10.748], [4.979, 0.571, 7.269], [3.121, 4.092, 7.687], [6.178, 9.253, 11.606], [0.19, 8.195, 9.943], [6.041, 8.022, 15.493], [8.508, 2.124, 5.264], [1.813, 8.724, 14.89], [9.2, 8.319, 5.881], [1.443, 7.763, 8.94], [8.0, 7.351, 5.275], [5.672, 1.102, 9.738], [5.835, 0.018, 8.522], [6.501, 7.819, 10.927], [1.862, 1.843, 8.781], [3.276, 1.653, 5.635], [4.331, 7.809, 9.07], [8.381, 2.105, 9.824], [3.299, 4.732, 9.185], [1.699, 3.562, 11.181], [5.208, 6.714, 16.063], [7.314, 3.563, 11.957], [1.102, 6.164, 9.186], [7.012, 6.582, 7.552], [10.314, 6.526, 10.179], [3.934, 6.487, 6.174], [2.859, 8.18, 9.617], [9.583, 1.3, 7.501], [5.411, 6.386, 5.479], [4.66, 1.943, 6.454], [0.157, 7.94, 5.232], [6.974, 6.236, 5.951], [3.64, 7.224, 16.311], [3.142, 1.558, 9.768], [8.225, 2.369, 11.42], [1.915, 0.639, 7.69], [9.534, 1.0, 5.897], [1.792, 3.168, 7.819], [2.84, 7.321, 5.314], [8.152, 7.243, 8.512], [7.395, 0.229, 8.116], [2.162, 9.77, 5.428], [4.149, 7.168, 7.615], [7.429, 4.682, 5.633], [3.195, 5.057, 6.399], [1.643, 8.293, 5.812], [4.816, 0.955, 12.089], [5.196, 7.063, 10.232], [9.048, 9.944, 5.63], [7.467, 2.858, 7.546], [6.946, 6.798, 12.081], [4.419, 3.278, 11.037], [6.254, 0.145, 12.442], [4.41, 3.12, 7.543], [1.981, 0.748, 6.044], [4.49, 1.691, 10.651], [0.648, 1.649, 9.842], [5.227, 9.121, 8.871], [1.514, 1.203, 12.476], [7.337, 3.072, 5.938], [9.196, 7.953, 7.484], [1.437, 8.235, 7.408], [2.24, 7.246, 15.453], [9.599, 6.292, 18.703], [2.313, 1.85, 18.839], [2.271, 0.538, 23.34], [0.519, 6.937, 23.764], [6.03, 2.89, 18.016], [2.275, 9.785, 21.756], [7.36, 0.414, 19.641], [5.772, 9.792, 21.752], [9.27, 0.54, 23.338], [5.772, 7.265, 21.953], [9.26, 9.752, 19.608], [5.771, 0.542, 23.337], [8.231, 6.224, 16.512], [6.428, 8.934, 17.832], [5.771, 2.015, 21.947], [6.518, 10.024, 16.011], [7.523, 8.379, 22.236], [7.522, 4.497, 23.709], [5.771, 5.792, 23.341], [0.523, 3.125, 22.238], [4.023, 4.496, 23.713], [1.947, 9.548, 18.007], [4.143, 2.015, 17.628], [7.818, 1.983, 18.486], [1.007, 7.182, 16.619], [7.218, 5.586, 19.454], [0.573, 0.411, 15.705], [0.438, 3.513, 20.141], [0.522, 4.495, 23.709], [9.272, 7.26, 21.943], [2.312, 6.053, 14.431], [7.525, 6.939, 23.763], [9.282, 8.77, 17.845], [7.522, 3.129, 22.235], [2.272, 7.258, 21.95], [3.584, 5.728, 19.615], [4.02, 8.377, 22.24], [9.17, 4.579, 19.673], [7.522, 9.747, 23.711], [0.52, 9.744, 23.707], [7.733, 3.17, 20.136], [2.272, 2.008, 21.948], [10.472, 3.846, 15.515], [9.06, 3.62, 17.843], [4.02, 6.938, 23.768], [5.312, 4.664, 19.172], [9.273, 2.011, 21.949], [10.025, 6.283, 14.688], [4.176, 3.225, 20.183], [2.372, 3.985, 19.49], [4.021, 3.128, 22.238], [10.142, 5.473, 16.665], [8.837, 9.068, 15.142], [2.557, 10.391, 19.62], [2.271, 5.788, 23.342], [5.771, 4.543, 21.754], [4.021, 1.688, 23.764], [4.023, 9.746, 23.713], [5.806, 9.617, 19.613], [7.52, 1.689, 23.762], [9.269, 9.788, 21.753], [3.893, 8.73, 20.043], [7.651, 7.119, 18.232], [9.272, 4.538, 21.752], [0.522, 1.686, 23.767], [0.562, 8.832, 20.137], [10.477, 9.128, 16.217], [3.368, 5.423, 11.841], [9.271, 5.791, 23.336], [7.696, 1.034, 16.635], [0.522, 8.374, 22.235], [2.274, 4.537, 21.757], [7.59, 8.39, 20.069], [7.647, 3.109, 15.262], [2.01, 7.239, 18.868], [2.772, 0.452, 14.694], [2.758, 2.085, 16.097], [5.716, 6.235, 17.548], [0.751, 4.855, 13.422], [5.536, 4.966, 12.623], [0.585, 2.232, 17.157], [5.54, 5.655, 14.85], [10.461, 9.494, 12.351], [4.453, 0.523, 19.078], [6.271, 10.39, 14.006], [10.296, 6.135, 11.698], [1.208, 4.853, 18.008], [9.74, 0.969, 18.757], [3.784, 3.969, 17.842], [7.987, 7.126, 14.321]]}, "structure_after_r2SCAN": {"cell_angstrom": [10.5, 10.5, 29.0], "elements": "O O O O Si O O Si O Si O Si O O O O O Si Si O O Si Si Si O Si O O O Si O O O Si Si O O O Si O Si O O Si O Si O O Si O O O O O Si O O O O O O Si O Si Si O O O Si O O Si O O Hf O O O O O Hf O Hf Hf O O O Hf Hf O Hf Hf O O Hf Hf O O O O O O O O O Hf O O Hf Hf O O O O O O O Hf O O O Hf Hf Hf O Hf Hf O O O Hf O O O Hf O O O Hf O Hf O Hf O O Tl La La O O La La La O Tl O O O O O O La", "tags": "111010101100111010101010011111110101000001110000000000011001110011110001112212122212112122222111111122121221212212112121112111222212211221112122111111111111111111", "positions_angstrom": [[5.667, 0.702, 16.237], [7.546, 8.22, 9.64], [9.814, 2.693, 11.867], [5.884, 2.443, 5.504], [0.826, 2.326, 11.35], [0.564, 1.267, 5.419], [7.64, 1.049, 11.964], [8.22, 1.629, 8.304], [8.964, 6.151, 9.394], [3.148, 4.385, 10.662], [4.979, 0.571, 7.269], [3.121, 4.092, 7.687], [6.138, 9.37, 11.459], [0.16, 8.278, 9.892], [6.833, 8.141, 15.247], [8.508, 2.124, 5.264], [2.596, 8.828, 14.55], [9.2, 8.319, 5.881], [1.428, 7.793, 8.952], [8.0, 7.351, 5.275], [5.661, 1.123, 9.718], [5.835, 0.018, 8.522], [6.535, 7.917, 10.881], [1.862, 1.843, 8.781], [3.276, 1.653, 5.635], [4.329, 7.813, 9.073], [8.391, 2.164, 9.792], [3.331, 4.823, 9.116], [1.678, 3.744, 11.039], [5.952, 6.924, 15.89], [7.29, 3.661, 11.877], [1.082, 6.206, 9.272], [7.012, 6.582, 7.552], [10.278, 6.641, 10.224], [3.934, 6.487, 6.174], [2.856, 8.187, 9.622], [9.583, 1.3, 7.501], [5.411, 6.386, 5.479], [4.66, 1.943, 6.454], [0.157, 7.94, 5.232], [6.974, 6.236, 5.951], [4.429, 7.531, 16.131], [3.151, 1.574, 9.747], [8.238, 2.477, 11.384], [1.915, 0.639, 7.69], [9.534, 1.0, 5.897], [1.792, 3.168, 7.819], [2.84, 7.321, 5.314], [8.152, 7.243, 8.512], [7.395, 0.229, 8.116], [2.162, 9.77, 5.428], [4.149, 7.168, 7.615], [7.429, 4.682, 5.633], [3.195, 5.057, 6.399], [1.643, 8.293, 5.812], [4.843, 1.034, 12.078], [5.232, 7.1, 10.231], [9.048, 9.944, 5.63], [7.467, 2.858, 7.546], [7.042, 6.963, 12.052], [4.412, 3.337, 10.988], [6.31, 0.218, 12.347], [4.41, 3.12, 7.543], [1.981, 0.748, 6.044], [4.492, 1.747, 10.631], [0.648, 1.718, 9.831], [5.199, 9.13, 8.831], [1.662, 1.465, 12.38], [7.337, 3.072, 5.938], [9.196, 7.953, 7.484], [1.437, 8.235, 7.408], [3.042, 7.441, 15.259], [10.339, 6.48, 18.43], [3.07, 2.115, 18.55], [3.069, 0.727, 23.038], [1.317, 7.125, 23.462], [6.866, 3.138, 17.701], [3.073, 9.974, 21.454], [8.191, 0.589, 19.36], [6.57, 9.981, 21.45], [10.068, 0.728, 23.036], [6.57, 7.454, 21.651], [10.078, 9.896, 19.273], [6.569, 0.731, 23.035], [8.969, 6.338, 16.229], [7.183, 9.135, 17.545], [6.569, 2.204, 21.645], [7.297, 10.182, 15.767], [8.32, 8.568, 21.934], [8.32, 4.685, 23.407], [6.569, 5.98, 23.039], [1.321, 3.313, 21.936], [4.821, 4.684, 23.411], [2.978, 9.845, 17.79], [4.935, 2.273, 17.454], [8.652, 2.125, 18.191], [1.872, 7.427, 16.454], [8.02, 5.777, 19.21], [1.284, 0.41, 15.457], [1.225, 3.706, 19.856], [1.32, 4.683, 23.407], [10.07, 7.449, 21.641], [3.188, 6.194, 14.294], [8.323, 7.128, 23.461], [10.045, 8.927, 17.462], [8.32, 3.317, 21.933], [3.07, 7.446, 21.648], [4.428, 5.928, 19.417], [4.818, 8.566, 21.938], [9.955, 4.741, 19.387], [8.32, 9.935, 23.409], [1.318, 9.933, 23.405], [8.515, 3.348, 19.833], [3.07, 2.196, 21.646], [11.314, 4.255, 15.244], [9.884, 3.778, 17.559], [4.817, 7.126, 23.466], [6.122, 4.865, 18.978], [10.071, 2.199, 21.647], [10.872, 6.906, 14.606], [4.97, 3.384, 19.864], [3.144, 4.214, 19.204], [4.819, 3.317, 21.936], [10.966, 5.786, 16.499], [9.32, 9.281, 14.737], [3.399, 10.706, 19.404], [3.069, 5.977, 23.04], [6.569, 4.732, 21.452], [4.819, 1.876, 23.462], [4.821, 9.934, 23.411], [6.6, 9.844, 19.336], [8.318, 1.878, 23.46], [10.067, 9.977, 21.451], [4.734, 8.943, 19.782], [8.415, 7.293, 17.97], [10.07, 4.726, 21.45], [1.319, 1.874, 23.465], [1.357, 9.009, 19.816], [11.061, 9.138, 15.718], [3.396, 5.516, 11.734], [10.069, 5.979, 23.034], [8.446, 1.195, 16.371], [1.32, 8.562, 21.933], [3.072, 4.725, 21.455], [8.396, 8.57, 19.75], [8.056, 3.683, 15.367], [2.987, 7.55, 18.612], [3.746, 0.426, 14.705], [3.563, 2.246, 15.879], [6.483, 6.453, 17.354], [1.386, 5.278, 13.264], [5.618, 5.144, 12.618], [1.341, 2.372, 16.771], [6.15, 5.778, 14.739], [11.141, 9.762, 12.339], [5.289, 0.816, 18.945], [6.314, 10.406, 13.895], [10.281, 6.32, 11.768], [2.009, 5.123, 17.789], [10.549, 1.127, 18.443], [4.597, 4.235, 17.571], [8.622, 7.203, 14.002]]}, "run_times": ["melt and quench of 2 cells with the learned potential PET-MAD, 64 runs (162 atoms): 4,202 to 8,250 s each on 4 vCPUs (AMD EPYC).", "r²SCAN relaxation, 127 runs (162 atoms): 141 to 1,299 s each on 16 vCPUs (AMD EPYC, Intel Xeon).", "HSE06 single point, 4 runs (162 atoms): 503 to 770 s each on 16 vCPUs (AMD EPYC, Intel Xeon)."]}